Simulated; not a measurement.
{"formula": "Li4Ca2MgSi2N6", "space_group": "C2/m", "property": "dielectric response", "method": {"name": "r²SCAN perturbation theory, at 0 K", "program": "dft", "known_error": "In our tests against measurements, in r²SCAN, electronic permittivities of main-group and closed-shell compounds were typically 4% too high (65 crystals), and static ones under 20 were 4% off (85, mostly measured at room temperature)."}, "notes": ["The indices and the reflectance, at normal incidence, hold well below the gap and above the vibrations, and the polarisability is by Clausius and Mossotti's relation. A single permittivity is a mean over directions, and the single index and the reflectance follow from the mean electronic permittivity. The principal indices are listed lowest first, and the birefringence is their spread.", "Tensors have x along a and y in the plane of a and b, and a Born tensor is that of the atom at its site's listed position, with a row for each direction of the field. An element's sites are numbered in the structure's order.", "The listed frequencies are harmonic, at Γ and transverse, with each degenerate set given once. Stability away from Γ wasn't calculated.", "The remaining notes are on the crystal's structure and ground state.", "The gap in r²SCAN is typically 20 to 30% too narrow, by our tests."], "structure": {"cell": {"a": 5.876, "b": 9.774, "c": 5.597, "beta": 94.88}, "sites": [["Li", "8j", 0.1611, 0.1711, 0.6244], ["Ca", "4g", 0, 0.3221, 0], ["Mg", "2a", 0, 0, 0], ["Si", "4i", 0.3213, 0, 0.3674], ["N", "4i", 0.378, 0, 0.6873], ["N", "8j", 0.1776, 0.1442, 0.2521]], "relaxed_in": "r²SCAN", "starting_structure": "a calculated one from the Materials Project"}, "values": {"static_permittivity": 17.8, "electronic_permittivity": 4.44, "ionic_permittivity": 13.3, "refractive_index": 2.11, "principal_refractive_indices": [2.082, 2.088, 2.152], "birefringence": 0.069, "reflectance_below_the_gap": 0.127, "electronic_polarisability_Å3_per_formula_unit": 20.4, "static_permittivity_tensor": [[25.4, 0, -9.1], [0, 10.3, 0], [-9.1, 0, 17.7]], "electronic_permittivity_tensor": [[4.38, 0, 0.1], [0, 4.36, 0], [0.1, 0, 4.59]], "born_charges_e": [{"site": "Li", "mean": 0.92, "tensor": [[0.92, -0.1, -0.08], [0.03, 0.9, 0.06], [-0.09, 0.1, 0.94]]}, {"site": "Ca", "mean": 2.34, "tensor": [[2.12, 0, 0], [0, 2.48, 0], [0.01, 0, 2.43]]}, {"site": "Mg", "mean": 1.92, "tensor": [[2.05, 0, 0.24], [0, 1.64, 0], [0.03, 0, 2.08]]}, {"site": "Si", "mean": 2.72, "tensor": [[2.74, 0, 0.72], [0, 2.71, 0], [0.8, 0, 2.7]]}, {"site": "N1", "mean": -2.69, "tensor": [[-2.85, 0, -0.1], [0, -2.06, 0], [-0.11, 0, -3.17]]}, {"site": "N2", "mean": -2.58, "tensor": [[-2.44, 0.41, -0.29], [0.36, -2.87, 0.37], [-0.27, 0.41, -2.44]]}], "infrared_active_frequencies_cm-1": [62, 225, 230, 270, 271, 321, 357, 378, 386, 419, 422, 463, 491, 496, 539, 557, 596, 685, 737, 784, 812], "permittivity_that_each_adds": [7.14, 0.65, 0.23, 0.36, 0.63, 0.46, 0.07, 0.46, 0.06, 0.76, 0.2, 0.24, 0.35, 0.4, 0.11, 0.06, 0.02, 0.35, 0.23, 0.22, 0.36], "other_optical_frequencies_cm-1": [180, 236, 242, 303, 318, 339, 358, 407, 421, 446, 453, 465, 472, 514, 532, 566, 601, 636, 736, 788, 839], "highest_polar_longitudinal_frequency_cm-1": 932}, "ground_state": {"method": "r²SCAN", "program": "dft", "energy_above_hull_meV_per_atom": 0, "magnetic_order": "none"}, "notes_on_the_results": {"notes": ["Of the 13.3 that the ions add to the mean permittivity, 7.14 comes from the vibration at 62 cm⁻¹ (kinetic energy 68% Mg and 13% Li). The polar vibrations' mean frequency, weighted by what each adds and taken over inverse squares, is 84 cm⁻¹.", "The lowest optical vibration's kinetic energy is 68% Mg and 13% Li, and the highest one's 72% N and 28% Si.", "The structure's symmetry forbids piezoelectricity."]}, "run_times": {"this_property": ["r²SCAN DFPT Γ-point phonons, permittivity and Born charges with their ground state (15 atoms, 60 k-points, further k-points of its own for the field's response): 26 s on 16 vCPUs (AMD EPYC).", "r²SCAN DFPT Γ-point phonons with their ground state (15 atoms, 240 k-points): 39 s on 16 vCPUs (AMD EPYC).", "Together these used 17 vCPU-minutes."]}}